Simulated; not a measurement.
{"formula": "LiNd2IrO6", "space_group": "P2_1/c", "property": "phonon spectrum", "method": {"name": "harmonic phonons by finite displacements in r²SCAN", "program": "Our DFT code for the forces and phonopy 4.13 for the dynamical matrices, with our own scripts for the force constants, their interpolation and the sums", "known_error": "In our tests of r²SCAN on magnetic insulators, mostly with a U, the highest optical frequency at Γ, without any longitudinal shift, was typically 1% from the measured one and at worst 35% (17 crystals), and the entropy, which lacks the spins' part, up to 22% too low (4). Those tests had phonopy's usual interpolation, and not this one, which hasn't been tested against measurement. It's least sure for the softest sound waves, which it can make too stiff or too soft, and so for the displacements, above all in layers, chains or molecules."}, "notes": ["The force constants are from frozen waves at 8 distinct wavevectors, on a superlattice that is at least 10 Å across.", "Its magnetic state has less symmetry than its space group, as has any distortion that comes with it, which can split modes, and where it makes two kinds of one named point, the softer is listed.", "The LO–TO splitting is from Born charges and ε∞ found by perturbation theory in our DFT code with PBEsol+U, on the crystal as relaxed in PBEsol+U, with a U of 2.5 eV on Ir, so the longitudinal modes and the highest frequency are less sure than the rest.", "The sums over the modes are given whether or not the crystal survives to each temperature, and leave out anharmonicity, thermal expansion and the spins' part.", "The sums also lack the part of the 4f electrons that are held in the core.", "An instability between the calculated wavevectors could be missed, as could a weak one to a uniform strain.", "The Debye temperature is that of a Debye spectrum with the same mean frequency, and can lie far from the usual one, which rests on the sound waves.", "Wavevectors q are in the reciprocal axes of the conventional cell.", "Our tests of these vibrations against measurement had no crystal with a partly filled 4f shell in the core.", "The values leave out spin–orbit coupling.", "The remaining notes are on the crystal's structure and ground state.", "Nd is calculated as trivalent, with its 4f electrons held in the core, so their moment and levels are left out. Its PAW file is pslibrary's, regenerated with an added f projector that was set by agreement with VASP.", "The ground state's values with spin–orbit coupling are our DFT code's without it, plus the changes that VASP finds in r²SCAN, since our DFT code can't add it with our PAW files that hold 4f electrons in the core.", "The magnetic orders were compared without spin–orbit coupling, which is strong on Ir, and can change which is lowest.", "r²SCAN can choose the wrong magnetic order, or give one to a crystal that really has none."], "caution": "The crystal's structure or ground state is in some doubt; see the notes after the results.", "structure": {"cell": {"a": 5.4, "b": 5.726, "c": 9.342, "beta": 123.53}, "sites": [["Li", "2a", 0, 0, 0], ["Nd", "4e", 0.2296, 0.0693, 0.7457], ["Ir", "2d", 0.5, 0, 0.5], ["O", "4e", 0.1523, 0.1906, 0.4515], ["O", "4e", 0.2747, 0.7162, 0.4527], ["O", "4e", 0.3421, 0.0261, 0.2514]], "relaxed_in": "r²SCAN", "starting_structure": "a measured one from the Crystallography Open Database"}, "values": {"has_imaginary_modes": false, "highest_frequency_cm-1": 685, "optical_frequencies_at_gamma_cm-1": [78, 97, 100, 102, 107, 134, 138, 141, 143, 149, 155, 158, 164, 170, 174, 231, 236, 258, 262, 267, 271, 291, 292, 299, 309, 315, 320, 336, 339, 348, 348, 354, 359, 365, 368, 386, 392, 399, 419, 421, 423, 430, 443, 450, 464, 527, 548, 562, 562, 563, 572, 586, 593, 610, 618, 644, 685], "frequencies_at_zone_boundary_cm-1": {"q = (0, 0, 1/2)": [55, 55, 65, 65, 99, 99, 114, 114, 117, 117, 134, 134, 151, 151, 164, 164, 182, 182, 234, 234, 255, 255, 264, 264, 288, 288, 314, 314, 322, 322, 342, 342, 346, 346, 356, 356, 376, 376, 394, 394, 410, 410, 422, 422, 457, 457, 460, 460, 538, 538, 563, 563, 573, 573, 591, 591, 616, 616, 675, 675], "q = (1/2, 1/2, 1/2)": [55, 55, 76, 76, 98, 98, 102, 102, 109, 109, 135, 135, 142, 142, 150, 150, 170, 170, 219, 219, 254, 254, 260, 260, 288, 288, 305, 305, 321, 321, 348, 348, 364, 364, 370, 370, 380, 380, 384, 384, 416, 416, 423, 423, 460, 460, 465, 465, 560, 560, 568, 568, 573, 573, 605, 605, 635, 635, 649, 649], "q = (1/2, 1/2, 0)": [62, 63, 71, 71, 87, 87, 96, 96, 112, 112, 127, 127, 152, 152, 157, 157, 171, 171, 217, 217, 245, 246, 264, 264, 275, 275, 313, 313, 327, 327, 344, 345, 358, 358, 374, 375, 383, 384, 392, 392, 410, 411, 427, 427, 453, 453, 469, 469, 535, 536, 577, 578, 590, 590, 605, 611, 627, 628, 648, 653], "q = (0, 1/2, 1/2)": [63, 63, 79, 79, 89, 89, 104, 104, 113, 113, 143, 143, 144, 144, 157, 157, 170, 170, 219, 219, 254, 254, 276, 276, 296, 296, 302, 302, 333, 333, 336, 336, 353, 353, 369, 369, 376, 376, 403, 403, 415, 415, 416, 416, 469, 469, 471, 471, 531, 531, 554, 554, 557, 557, 589, 589, 647, 647, 668, 668], "q = (1/2, 0, 0)": [63, 79, 81, 85, 91, 98, 104, 106, 110, 110, 120, 131, 148, 148, 158, 161, 172, 177, 213, 217, 239, 252, 270, 285, 305, 307, 310, 312, 322, 330, 334, 334, 360, 362, 363, 367, 372, 386, 392, 409, 412, 416, 417, 428, 441, 469, 478, 479, 531, 536, 550, 555, 567, 572, 590, 593, 646, 649, 654, 666], "q = (0, 1/2, 0)": [68, 68, 80, 80, 100, 100, 111, 111, 115, 115, 121, 121, 138, 138, 163, 165, 165, 165, 223, 223, 255, 255, 274, 274, 292, 295, 305, 305, 326, 327, 337, 338, 347, 349, 370, 371, 374, 376, 408, 408, 410, 411, 421, 422, 456, 456, 470, 477, 538, 540, 547, 550, 580, 580, 585, 587, 635, 653, 664, 665], "q = (1/2, 0, 1/2)": [72, 72, 76, 76, 84, 84, 105, 105, 119, 119, 136, 136, 145, 145, 161, 161, 170, 170, 216, 216, 252, 252, 272, 272, 290, 290, 315, 315, 329, 329, 337, 337, 359, 359, 367, 367, 387, 387, 394, 394, 411, 411, 418, 418, 452, 452, 469, 469, 544, 544, 563, 563, 582, 582, 587, 587, 630, 630, 664, 664]}, "dispersion_cm-1": {"(ζ, 0, 0)": {"ζ = 0": [0, 0, 0, 78, 97, 100, 102, 107, 134, 141, 142, 143, 149, 158, 161, 164, 174, 184, 231, 236, 258, 262, 270, 273, 291, 292, 299, 315, 315, 336, 338, 340, 348, 354, 355, 359, 365, 371, 386, 392, 407, 419, 421, 430, 443, 450, 464, 473, 527, 548, 562, 563, 572, 582, 586, 610, 618, 622, 644, 685], "ζ = 1/4*": [44, 53, 73, 83, 87, 94, 102, 111, 125, 126, 128, 141, 147, 150, 161, 165, 170, 177, 224, 225, 248, 257, 266, 282, 289, 299, 310, 320, 322, 329, 337, 340, 350, 356, 363, 365, 369, 384, 387, 393, 407, 416, 419, 434, 442, 457, 468, 474, 532, 547, 557, 563, 565, 583, 586, 594, 629, 630, 653, 678], "ζ = 1/2": [63, 79, 81, 85, 91, 98, 104, 106, 110, 110, 120, 131, 148, 148, 158, 161, 172, 177, 213, 217, 239, 252, 270, 285, 305, 307, 310, 312, 322, 330, 334, 334, 360, 362, 363, 367, 372, 386, 392, 409, 412, 416, 417, 428, 441, 469, 478, 479, 531, 536, 550, 555, 567, 572, 590, 593, 646, 649, 654, 666]}, "(0, ζ, 0)": {"ζ = 0": [0, 0, 0, 78, 97, 100, 102, 107, 134, 138, 143, 144, 149, 155, 161, 164, 170, 186, 231, 236, 262, 267, 271, 276, 291, 292, 302, 309, 315, 320, 338, 339, 348, 354, 356, 365, 367, 368, 386, 399, 414, 419, 421, 423, 443, 450, 464, 471, 527, 548, 562, 563, 568, 572, 593, 596, 611, 644, 650, 685], "ζ = 1/4*": [40, 46, 56, 79, 96, 102, 102, 107, 126, 127, 134, 141, 142, 148, 160, 163, 169, 176, 228, 229, 255, 262, 276, 277, 290, 292, 306, 308, 322, 323, 334, 339, 348, 351, 365, 366, 369, 376, 393, 403, 415, 418, 420, 423, 448, 452, 469, 474, 533, 534, 556, 563, 570, 578, 589, 592, 629, 644, 649, 681], "ζ = 1/2": [68, 68, 80, 80, 100, 100, 111, 111, 115, 115, 121, 121, 138, 138, 163, 165, 165, 165, 223, 223, 255, 255, 274, 274, 292, 295, 305, 305, 326, 327, 337, 338, 347, 349, 370, 371, 374, 376, 408, 408, 410, 411, 421, 422, 456, 456, 470, 477, 538, 540, 547, 550, 580, 580, 585, 587, 635, 653, 664, 665]}, "(0, 0, ζ)": {"ζ = 0": [0, 0, 0, 78, 97, 100, 102, 107, 134, 141, 141, 143, 149, 158, 159, 164, 174, 185, 231, 236, 258, 262, 270, 271, 291, 292, 299, 311, 315, 322, 336, 343, 348, 353, 355, 359, 365, 386, 389, 392, 402, 419, 421, 430, 443, 450, 456, 469, 527, 548, 562, 563, 572, 580, 586, 610, 618, 622, 644, 685], "ζ = 1/4*": [29, 35, 54, 74, 89, 99, 105, 115, 129, 132, 133, 146, 148, 151, 160, 166, 177, 185, 232, 236, 254, 262, 264, 269, 289, 290, 308, 314, 316, 323, 338, 343, 348, 349, 356, 356, 370, 380, 392, 396, 402, 417, 420, 427, 449, 454, 457, 466, 530, 545, 562, 563, 571, 581, 583, 603, 614, 620, 658, 683], "ζ = 1/2": [55, 55, 65, 65, 99, 99, 114, 114, 117, 117, 134, 134, 151, 151, 164, 164, 182, 182, 234, 234, 255, 255, 264, 264, 288, 288, 314, 314, 322, 322, 342, 342, 346, 346, 356, 356, 376, 376, 394, 394, 410, 410, 422, 422, 457, 457, 460, 460, 538, 538, 563, 563, 573, 573, 591, 591, 616, 616, 675, 675]}}, "density_of_states": {"bin_width_cm-1": 40, "percent_of_modes": [0, 5, 10, 10, 5, 3, 7, 7, 10, 9, 8, 7, 0, 5, 8, 3, 4, 0]}, "mean_frequency_cm-1": 330, "mean_frequency_by_element_cm-1": {"Li": 342, "Nd": 130, "Ir": 195, "O": 417}, "debye_temperature_of_the_mean_frequency_K": 633, "widest_gap_cm-1": 48, "branch_groups": [{"branches": 18, "range_cm-1": [0, 186], "kinetic_energy_percent": {"Nd": 61, "Ir": 27, "O": 11}}, {"branches": 30, "range_cm-1": [213, 479], "kinetic_energy_percent": {"O": 76, "Li": 19}}, {"branches": 12, "range_cm-1": [527, 685], "kinetic_energy_percent": {"O": 94}}], "zero_point_energy_meV_per_atom": 61.3, "vibrational_free_energy_meV_per_atom": {"50 K": 61, "100 K": 59, "200 K": 49, "298 K": 31, "600 K": -61, "1000 K": -239}, "vibrational_entropy_J_per_K_mol_atoms": {"50 K": 1.7, "100 K": 5.6, "200 K": 13.9, "298 K": 21.0, "600 K": 36.3, "1000 K": 48.6}, "isochoric_heat_capacity_J_per_K_mol_atoms": {"50 K": 3.4, "100 K": 8.3, "200 K": 15.9, "298 K": 19.7, "600 K": 23.4, "1000 K": 24.4}, "isochoric_specific_heat_at_298_K_J_per_g_K": 0.338, "mean_on_site_force_constant_N_per_m": {"Li": 50, "Nd": 188, "Ir": 693, "O": 184}, "rms_displacement_along_one_axis_at_298_K_Å": {"Li": 0.119, "Nd": 0.075, "Ir": 0.059, "O": 0.083}, "rms_displacement_along_one_axis_at_0_K_Å": {"Li": 0.088, "Nd": 0.033, "Ir": 0.026, "O": 0.056}, "rms_displacement_by_axis_at_298_K_Å": {"Li": {"a": 0.124, "b": 0.127, "c": 0.107}, "Nd": {"a": 0.081, "b": 0.073, "c": 0.075}, "Ir": {"a": 0.06, "b": 0.06, "c": 0.059}, "O": {"a": 0.085, "b": 0.082, "c": 0.083}}}, "ground_state": {"method": "r²SCAN", "program": "our DFT code", "energy_above_hull_meV_per_atom": 0, "magnetic_order_without_4f_moments": "antiferromagnetic"}, "notes_on_the_results": {"notes": ["For the interpolation, each force constant, apart from the dipoles' part, which is summed by Ewald's method, is shared among its pair's periodic images, with weights that fall as the seventh power of their distance, and the shares are then adjusted to meet Born and Huang's conditions of rotational invariance and zero stress. That leaves the modes at the superlattice's own wavevectors as they were calculated.", "The optical frequencies at Γ are without the shift of the longitudinal modes, which takes none above the highest.", "The zone's boundary is listed only where a wave doubles the cell. The softest mode there has 54% of its kinetic energy on Nd, 31% on Ir and 15% on O, and moves the atoms mostly along a.", "The forces are those of its calculated antiferromagnetic order at 0 K.", "The dispersion's lines are in the reciprocal axes of the conventional cell, and run from Γ up to the wave that doubles the primitive cell. A point with * is interpolated, which is least sure for the lowest branches, and can make a real mode imaginary, or an imaginary one real. At ζ = 0 the longitudinal modes have their shift for that direction.", "The remaining notes are on the crystal's structure and ground state.", "The ground state's band edges weren't searched for again with spin–orbit coupling, so its gap with that may be too wide.", "Without a U, the gap in r²SCAN of a compound with moments on an open d shell can be several times too narrow.", "By the formula's charges, its Ir has four 5d electrons, and in an octahedron spin–orbit coupling usually leaves such an ion with no moment (J = 0). So the real crystal may well have no moments on Ir, and no order of them. In our tests K₂OsBr₆ and Ba₂YIrO₆ kept their moments even with the coupling, though both are really non-magnetic (Warzanowski et al., doi:10.1103/PhysRevB.108.125120, 2023; and Hammerath et al., arXiv:1707.06027, 2017)."]}, "run_times": {"this_property": ["Our DFT code, r²SCAN single point, 274 runs (spin-polarised): from 63 s (40 atoms, 128 k-points) to 5.5 min (80 atoms, 64 k-points) on 16 vCPUs, summing to 11 h.", "Our DFT code, PBEsol+U single point, 4 runs (40 atoms, spin-polarised): from 21 s (24 k-points) to 56 s (96 k-points) on 16 vCPUs (AMD EPYC), summing to 2.4 min.", "Our DFT code, PBEsol+U search for the lowest filling of the orbitals (40 atoms, 6 k-points, spin-polarised, light settings): 2.3 min on 4 vCPUs (AMD EPYC).", "Our DFT code, PBEsol+U relaxation (40 atoms, 36 k-points, spin-polarised, 6 steps): 4.5 min on 16 vCPUs (AMD EPYC).", "Our DFT code, PBEsol+U single point with band energies, 3 runs (40 atoms, 84 k-points, spin-polarised): from 1.8 min (bands at 37 k-points) to 3.2 min (bands at 100 k-points) on 16 vCPUs (AMD EPYC), summing to 7.1 min.", "Our DFT code, PBEsol+U DFPT permittivity and Born charges with their ground state (40 atoms, 84 k-points, 192-point k-mesh for the field's response in a reduced basis, spin-polarised): 22 min on 32 vCPUs (Intel Xeon).", "phonopy, phonon spectrum and thermal properties from given force constants (20 atoms): 5 s on 4 vCPUs (AMD EPYC).", "phonopy, phonon spectrum and thermal properties from given force constants (20 atoms): 52 s on 1 vCPU (Intel Xeon).", "phonopy, phonon density of states from given force constants (20 atoms): 15 s on 1 vCPU (Intel Xeon).", "phonopy, phonon dispersion from given force constants (20 atoms): 1 s on 1 vCPU (Intel Xeon).", "Together these used 190 vCPU-hours."]}}